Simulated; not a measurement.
{"formula": "C5H4CdN10", "space_group": "P-1", "property": "orbital make-up of the electronic states", "method": {"name": "r²SCAN+rVV10, with Löwdin's projections of the states", "program": "our DFT code", "known_error": "In our tests on 61 crystals, our DFT code and VASP agreed within 0.05 eV on a centre and 1 point on a share nine times in ten, but another choice of orbitals often changes a share by 10 to 60% of itself, and typically moves a centre by 0.1 eV, or by 0.3 for an early metal's d and 0.7 for a metal's p."}, "notes": ["Our DFT code projects the states on free atoms' orbitals, made orthogonal by Löwdin's method, and our own script averages over energy, so counts and shares are approximate.", "A shell's centre is the mean energy of the middle 80% of its filled states, over all its element's atoms, and its marks are the means around their 10% and 90% points. Its count includes its share of the bonds, so a formally empty shell has one too.", "What a shell has below the lowest energy that is counted, as in the 2s bands of N, O and F, is left out, so its count can be short.", "In our tests against measurement (in arXiv:1505.05245 and arXiv:2007.11150), r²SCAN put the d states of Zn and Cd 1.6 to 3.2 eV too high.", "Energies are from the valence-band top, and states are counted down to −12 eV, or −17 for Cd 4d. A shell may have gaps between its marks, so its centre is a mean and needn't be a level. Weight in a distant band can pull a mark far out, and the centre too.", "The shares of the highest filled and the lowest empty state are means over any states that are degenerate with them. Those within 0.3 eV can differ, since a flatter band nearby can outweigh that state.", "The rest of the states lies in shells that aren't named, such as most elements' outer s, or in no orbital, as between the atoms. Most metals' empty p shells aren't projected on, so their neighbours' counts and shares take in part of that weight.", "The remaining notes are on the crystal's structure and ground state.", "r²SCAN makes azides too stable beside N₂. So an azide can seem stable though the real one would release energy by giving off N₂.", "The gap in r²SCAN+rVV10 is typically 20 to 30% too narrow, by our tests."], "caution": "The crystal's structure or ground state is in some doubt; see the notes after the results.", "structure": {"cell": {"a": 3.58, "b": 11.206, "c": 11.719, "alpha": 73.2, "beta": 80.84, "gamma": 88.84}, "sites": [["Cd", "2i", 0.1639, -0.0034, 0.1381], ["C", "2i", 0.1098, 0.3712, 0.3778], ["C", "2i", 0.0908, 0.2305, 0.2599], ["C", "2i", 0.017, 0.5407, 0.7145], ["C", "2i", 0.0865, 0.5732, 0.8168], ["C", "2i", 0.291, 0.0703, 0.3788], ["N", "2i", 0.0373, 0.6863, 0.8301], ["N", "2i", 0.1641, 0.2566, 0.3625], ["N", "2i", 0.1717, 0.1108, 0.271], ["N", "2i", 0.2922, 0.154, 0.4389], ["N", "2i", 0.2693, 0.8928, 0.9829], ["N", "2i", 0.316, 0.7823, 0.027], ["N", "2i", 0.3743, 0.1277, 0.7696], ["N", "2i", 0.3693, 0.6798, 0.0703], ["N", "2i", 0.4525, 0.2259, 0.6944], ["N", "2i", 0.5345, 0.3198, 0.6224], ["H", "2i", 0.1756, 0.3839, 0.4605], ["H", "2i", 0.0639, 0.4472, 0.708], ["H", "2i", 0.1893, 0.5035, 0.8896], ["H", "2i", 0.3828, 0.9762, 0.4142]], "relaxed_in": "r²SCAN+rVV10", "starting_structure": "a measured one from the Crystallography Open Database"}, "values": {"filled_shells": {"Cd 4d": {"electrons_per_atom": 10.0, "centre_eV": -7.08, "lower_mark_eV": -8.4, "upper_mark_eV": -5.4}, "C 2p": {"electrons_per_atom": 2.4, "centre_eV": -5.74, "lower_mark_eV": -9.4, "upper_mark_eV": -1.8}, "N 2p": {"electrons_per_atom": 3.3, "centre_eV": -4.62, "lower_mark_eV": -8.5, "upper_mark_eV": -0.6}, "H 1s": {"electrons_per_atom": 0.6, "centre_eV": -6.49, "lower_mark_eV": -9.7, "upper_mark_eV": -4.3}}, "shares_within_0.3_eV_of_the_valence_band_top_percent": {"N 2p": 94, "Cd 4d": 4, "the rest": 1}, "shares_within_0.3_eV_of_the_conduction_band_bottom_percent": {"C 2p": 64, "N 2p": 33, "the rest": 4}, "shares_of_the_highest_filled_state_percent": {"N 2p": 94, "Cd 4d": 5, "C 2p": 1, "the rest": 1}, "shares_of_the_lowest_empty_state_percent": {"C 2p": 68, "N 2p": 29, "the rest": 3}}, "ground_state": {"method": "r²SCAN+rVV10", "program": "our DFT code", "energy_above_hull_meV_per_atom": 318, "magnetic_order": "none"}, "notes_on_the_results": {"notes": ["The remaining notes are on the crystal's structure and ground state.", "The crystal's relaxation moved far from the starting structure.", "Its volume ends 6% smaller than in the measured structure from which it began. The calculation leaves out thermal and zero-point expansion."]}, "run_times": {"this_property": ["Our DFT code, r²SCAN+rVV10 single point with density of states (40 atoms, 63 k-points, 480-point k-mesh for the density of states): 1.8 min on 16 vCPUs (AMD EPYC)."]}}